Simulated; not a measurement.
{"formula": "PbYbF5", "space_group": "C2/c", "property": "refractive index and optical absorption", "method": {"name": "r²SCAN by independent particles, moved to HSE06's gap, without excitons, local fields, phonons or spin–orbit coupling", "program": "dft", "known_error": "We have no test on compounds of ytterbium, and in our tests on 54 other crystals with direct gaps over 1.2 eV, it missed the refractive index measured below the gap by 3% on average."}, "notes": ["Spin–orbit coupling, which is left out, splits a partly filled f shell, and may change the gap and this spectrum markedly.", "The onsets share the error of HSE06's gap. We have no test on such magnets, and in our tests on 44 magnetic insulators of 3d metals HSE06 missed the measured gap by 0.7 eV on average.", "Coordinates of k are in the reciprocal axes of the conventional cell.", "The remaining notes are on the crystal's structure and ground state.", "r²SCAN binds trivalent Yb too weakly, by about 0.6 eV for each Yb atom beyond its usual error, and divalent YbCl₂ by 0.4, in our tests against measurement. It also puts Yb's filled 4f levels too high, which narrows the gap of a compound of divalent Yb or closes it.", "Beside the open 4f shell of trivalent Ce, Eu or Yb, the gap in r²SCAN usually opens at the 4f levels, and was 4 to 8 times too narrow in our tests on five oxides.", "With spin–orbit coupling a gap in r²SCAN is usually too narrow, so it needn't be nearer the real one than the gap without.", "r²SCAN can choose the wrong magnetic order, or give one to a crystal that really has none."], "caution": "Some of these results are doubtful; see the notes after them.", "structure": {"cell": {"a": 4.28, "b": 15.708, "c": 5.717, "beta": 93.13}, "sites": [["Pb", "4e", 0, 0.1755, 0.25], ["Yb", "4e", 0, 0.4256, 0.25], ["F", "4e", 0, 0.8811, 0.25], ["F", "8f", 0.0109, 0.3122, 0.0077], ["F", "8f", 0.2286, 0.4631, 0.598]], "relaxed_in": "r²SCAN", "starting_structure": "a guess, made by putting other elements into another crystal's structure, and relaxing or resizing it with learned potentials"}, "values": {"refractive_index_at_long_wavelengths": 1.62, "electronic_permittivity": 2.61, "refractive_index_at_589_nm": 1.63, "refractive_index_at_589_nm_by_polarisation": {"at 42° from c": 1.61, "at 46° from a": 1.63, "along b": 1.63}, "birefringence_at_long_wavelengths": 0.016, "birefringence_at_589_nm": 0.017, "abbe_number": 91, "onset_of_direct_absorption_at_1_per_μm_eV": 5.31, "onset_above_band_gap_eV": 0.02, "onset_of_direct_absorption_at_10_per_μm_eV": 9.98, "direct_absorption_at_589_nm_per_μm": 0, "efficiency_of_an_ideal_solar_cell_0.5_μm_thick_by_direct_absorption_percent": 0.0}, "ground_state": {"method": "r²SCAN", "program": "dft", "energy_above_hull_meV_per_atom": 0, "magnetic_order": "ferromagnetic", "kind_of_order_is_decided_in_this_method": false}, "notes_on_the_results": {"notes": ["The shift to HSE06's gap, of 4.11 eV, is probably set by d or f levels. It would then be false for the other transitions, and this spectrum far from the real one.", "Every transition is moved up by 4.11 eV, which makes the least direct gap 5.31 eV, as in HSE06. That is also its band gap, to within 0.02 eV.", "The transition across r²SCAN's least direct gap, at a point near k = (0.31, 0.58, 0.47), is forbidden or nearly so: its Kane energy 2|p|²/m is under 0.01 eV. No transition at that point up to 3.0 eV higher has a mean Kane energy of 1 eV.", "Some polarisation reaches 1 per μm at 5.31 eV, but from 5.48 to 5.92 eV none does, and only at 5.97 eV do they all. The first polarisation lies at 37° from a and the last at 14° from c, 71° apart. In between, the strongest absorption falls back to 0.00 per μm, at 5.67 eV.", "Up to 12 eV, the mean ε₂, smoothed by 0.1 eV, has peaks of 0.17 at 6.0 eV, 0.23 at 7.4 eV and 2.8 at 10.6 eV.", "The shift exceeds the gap that it corrects, so the strength of the absorption near the edge is uncertain. Where that absorption is strong, the index is uncertain too, even at long wavelengths. In a magnet one shift for all transitions is crude, and those within an ion's own shell, which colour many such crystals, are missing. With Pb, spin–orbit coupling could lower the edge by anything from almost nothing to about 1.2 eV, and no value from this spectrum is corrected for that. If p, d or f levels of Pb form a band edge, spin–orbit coupling mixes them, which can brighten a weak or forbidden transition, though not one that parity forbids, and can shrink the spread between polarisations. r²SCAN misplaces the f levels of Yb, so the transitions from or to them are unreliable.", "A weaker band lies below the main absorption, and the onset at 1 per μm may be either's.", "The remaining notes are on the crystal's structure and ground state.", "The magnetic order is undecided, since the lowest states are too close to rank with confidence."]}, "run_times": {"this_property": ["HSE06 single point with band energies (14 atoms, 36 k-points, bands at 6 k-points, spin-polarised): 5.7 min on 16 vCPUs (Intel Xeon).", "r²SCAN single point with independent-particle optics, 2 runs (14 atoms, 216 k-points, spin-polarised): 1.7 min (1 k-point for the optics, 29 empty bands) and 13 min (52 empty bands, k·p interpolation between the k-points) on 16 vCPUs (Intel Xeon).", "Together these used 5.4 vCPU-hours."]}}